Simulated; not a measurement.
{"formula": "Zr3Ir2CuGa2Al", "space_group": "Amm2", "property": "plasma frequency and Fermi velocity", "method": {"name": "r²SCAN", "program": "The DFT code and BoltzTraP2 26.3.1", "known_error": "In our tests on 28 metals, its plasma frequencies missed the measured ones by 13% in the median and were mostly too high, most of all in the magnets Fe and FeSn, at 1.7 and 2.6 times the measured."}, "notes": ["BoltzTraP2 interpolated the bands from 228 irreducible k-points. The sums over the Fermi surface are at 300 K, without spin–orbit coupling. The plasma frequency is Drude's, unscreened. All electrons are taken to have one mean free path λ, which isn't calculated. Correlations that make electrons heavier are left out."], "caution": "Some of these results are doubtful; see the notes after them.", "values": {"plasma_frequency_eV": 3.55, "rms_fermi_velocity_1e5_m_per_s": 6.44, "resistivity_times_mean_free_path_1e-16_ohm_m2": 26.6, "lowest_plasma_frequency_eV": 1.27, "highest_plasma_frequency_eV": 5.78, "resistivity_times_mean_free_path_along_best_axis_1e-16_ohm_m2": 10.3, "resistivity_times_mean_free_path_along_worst_axis_1e-16_ohm_m2": 157}, "structure": {"cell": {"a": 3.392, "b": 12.525, "c": 7.174}, "sites": [["Zr", "2a", 0, 0, 0], ["Zr", "4d", 0, 0.2004, 0.4054], ["Ir", "4e", 0.5, 0.1642, 0.1084], ["Cu", "2a", 0, 0, 0.6042], ["Ga", "4e", 0.5, 0.1307, 0.7328], ["Al", "2b", 0.5, 0, 0.3451]], "relaxed_in": "r²SCAN", "starting_structure": "a calculated one from the Open Quantum Materials Database"}, "ground_state": {"method": "r²SCAN", "program": "dft", "energy_above_hull_meV_per_atom": 14, "magnetic_order": "none"}, "notes_on_the_results": {"notes": ["The plasma frequency is 5.78 eV along a, 1.65 along b and 1.27 along c, with a root mean square of 3.55. On their own k-mesh, these sums have 0.20 states per eV and atom at the Fermi level.", "The resistivity times λ is 10.3 × 10⁻¹⁶ Ω m² along a, 109 along b and 157 along c, with a harmonic mean of 26.6.", "Its free electrons move almost only along one direction. Such a metal often opens a gap by a Peierls distortion, which needs a larger cell or less symmetry than the relaxation allows."]}, "run_times": {"this_property": ["r²SCAN single point with band energies (9 atoms, 288 k-points, bands at 100 k-points): 32 s on 4 vCPUs (AMD EPYC).", "r²SCAN single point with band energies, 2 runs (9 atoms, 288 k-points): 15 s (bands at 228 k-points) and 23 s (bands at 320 k-points) on 16 vCPUs (AMD EPYC).", "BoltzTraP2, band interpolation and Boltzmann transport, 2 runs (9 atoms): 5 s (6 bands, 100 irreducible k-points) and 5 s (7 bands, 228 irreducible k-points) on 4 vCPUs (AMD EPYC).", "Together these used 13 vCPU-minutes."]}}